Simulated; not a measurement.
{"formula": "Pd3PtSe4", "space_group": "P4_2/m", "property": "orbital make-up of the electronic states", "method": {"name": "r²SCAN, with Löwdin's projections of the states", "program": "our DFT code", "known_error": "In our tests on 61 crystals, our DFT code and VASP agreed within 0.05 eV on a centre and 1 point on a share nine times in ten, but another choice of orbitals often changes a share by 10 to 60% of itself, and typically moves a centre by 0.1 eV, or by 0.3 for an early metal's d and 0.7 for a metal's p."}, "notes": ["Our DFT code projects the states on free atoms' orbitals, made orthogonal by Löwdin's method, and our own script averages over energy, so counts and shares are approximate.", "A shell's centre is the mean energy of the middle 80% of its filled states, over all its element's atoms, and its marks are the means around their 10% and 90% points. Its count includes its share of the bonds, so a formally empty shell has one too.", "Energies are from the Fermi level, and states are counted down to −12 eV, or −17 for Se 4p. A shell may have gaps between its marks, so its centre is a mean and needn't be a level. Weight in a distant band can pull a mark far out, and the centre too.", "Densities of states are of both spins, and are converged to about 5%, except beside narrow peaks and in dips. Those at the Fermi level are averaged over about 0.1 eV, so beside a steep edge they take in its tail.", "The rest of the states lies in shells that aren't named, such as most elements' outer s, or in no orbital, as between the atoms. Most metals' empty p shells aren't projected on, so their neighbours' counts and shares take in part of that weight.", "These states are calculated without spin–orbit coupling, which would split Pt 5d and Se 4p."], "caution": "The crystal's structure or ground state is in some doubt; see the notes after the results.", "structure": {"cell": {"a": 6.795, "c": 6.972}, "sites": [["Pd", "2e", 0, 0, 0.25], ["Pd", "4j", 0.4668, 0.2583, 0], ["Pt", "2c", 0, 0.5, 0], ["Se", "8k", 0.1918, 0.3093, 0.2284]], "relaxed_in": "r²SCAN", "starting_structure": "a calculated one, made by putting other elements into a structure from the Materials Project or the Crystallography Open Database and relaxing it with the learned potential PET-OMat"}, "values": {"filled_shells": {"Pd 4d": {"electrons_per_atom": 9.0, "centre_eV": -2.3, "lower_mark_eV": -4.7, "upper_mark_eV": -0.8}, "Pt 5d": {"electrons_per_atom": 8.8, "centre_eV": -2.19, "lower_mark_eV": -5.1, "upper_mark_eV": -0.6}, "Se 4p": {"electrons_per_atom": 4.3, "centre_eV": -3.43, "lower_mark_eV": -5.7, "upper_mark_eV": -0.5}}, "states_at_the_fermi_level_per_eV_per_atom": null, "mean_states_per_eV_per_atom_in_ranges_from_the_fermi_level": {"−1.5 to 0 eV": 1.23, "−0.3 to 0 eV": 0.67, "0 to 0.3 eV": 0.016, "0 to 1.5 eV": 0.18}, "shares_at_the_fermi_level_percent": {"Se 4p": 54, "Pd 4d": 25, "Pt 5d": 15, "the rest": 6}, "states_at_the_fermi_level_per_eV_per_atom_of_its_element": null}, "ground_state": {"method": "r²SCAN", "program": "our DFT code", "energy_above_hull_meV_per_atom": 1, "magnetic_order": "none"}, "notes_on_the_results": {"notes": ["No value is given for the states at the Fermi level, since the states vary too steeply with energy there for an average to describe them.", "Within 1.5 eV of the Fermi level the density of states, per eV and atom and averaged over about 0.1 eV, is highest (1.67) at −0.45 eV. It stays above half of that from −2.98 to −0.18 eV, which reaches beyond those 1.5 eV. Within 1.5 eV of the Fermi level it is lowest (0.015) at +0.15 eV.", "The remaining notes are on the crystal's structure and ground state.", "The ground state's bands, in r²SCAN, touch or overlap only slightly, and that functional can close a real gap."]}, "run_times": {"this_property": ["Our DFT code, r²SCAN single point with density of states (16 atoms, 180 k-points, 10×10×10 k-mesh for the density of states): 55 s on 16 vCPUs (AMD EPYC)."]}}